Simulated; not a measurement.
{"what": "The least recoil energy that knocks O off a surface, as in sputtering and in the ion step of plasma atomic layer etching", "surface": "bare TiN(100), then modified (N replaced by 2 O: 6 in the cell, or 8.4 per nm²)", "kick": "It's given to the O atom, along the outward normal.", "series": "Other records change the material, its ending, the modifier, its coverage, the kicked atoms or the angle.", "method": "Born–Oppenheimer molecular dynamics in plane-wave PAW DFT, with r²SCAN in VASP, a cutoff of 400 eV and no dipole correction. It has a shifted 2×2 mesh, Gaussian smearing of 0.2 eV, whose free energy it follows, and the PAW files N, O and Ti_pv.", "search": "The kicked atoms are given one common velocity, and the rest start still, at 0 K. Velocity Verlet moves them on VASP's forces, with no thermostat and a time step that keeps each move under about 0.1 Å. As bonds stretch, the electrons are solved again from spin-polarised starts, and a lower state is taken. A trial near the threshold then goes back to about where that state became the lower. The energy that it still gains is added to the outward motion of the kicked atoms and their ligands. A trial ends once the leading atom has turned back, or has come clear, with whatever it carries, by 2.5 Å more than the covalent radii's sum and at least 4 Å, or by 0.8 Å less once it's over the whole slab and pulled by under 0.2 eV/Å. One that does neither in 1.6 ps or 700 steps, or that nears the slab's next image, counts as not leaving. One that is clear counts as leaving if it has energy to spare. That is its kinetic energy along the normal, less the binding that remains and the numerical drift of the total energy, of which a hot molecule, or one with atoms that weren't kicked, is charged only its rise's share. The binding comes from the slab and the fragment calculated apart, each neutral and as it stands. Kicks are tried until one that takes it off and one that doesn't lie within 6%. That assumes that a stronger kick never does less, which can fail where the atom runs into others or can take them with it. Where that seemed likely, a weaker kick was tried too.", "limits": "This is one site and one direction, and counts only the first flight. What leaves is taken to be neutral, and the electrons stay in their lowest state that was found. Their total spin is free to change, which a real flight may be too quick for, and would then cost more. There are no vibrations, which would spread the threshold, and no spin–orbit coupling, which would lower it for a heavy open-shell atom. It isn't the ion energy at which sputtering begins, since an ion passes on only part of its energy, and that has to be turned outwards.", "check_against_measurements": "Three thresholds in r²SCAN were checked against electron-beam damage. A threshold's largest part is the energy to free an atom, which was checked by 24 elements' cohesive energies, without zero-point or spin–orbit terms. In r²SCAN those are a mean of 0.36 eV (6%) off, and the differences between elements 0.51 eV (25%), of which 94% have the right sign. The three thresholds meet the marks that were set beforehand, and those differences miss theirs, of 20%. Neither check has a surface of this sort, so it's unchecked.", "slab": "Ti₃₂N₂₆O₁₂, over 71 Å². The slab was cut from the bulk crystal, with 4 atomic layers. The lowest 2 are held at the bulk's places. The modified layer is the lowest, in r²SCAN+rVV10 in our DFT code, of those that learned potentials proposed after 15,290 trial structures. A plasma leaves a layer that is less ordered, and often thicker. Its lattice is r²SCAN+rVV10's, from our DFT code. Its free atoms were relaxed in r²SCAN in VASP, to a largest force of 0.04 eV/Å.", "threshold_in_r²SCAN": {"eV": 10.6, "between_eV": [10.44, 11.01], "found": "where the spare energy vanishes, by interpolation", "the_O_leaves_just_above_it_as": "O", "ratio_to_the_frozen_removal_energy": 1.15}, "the_kicked_atoms": {"about": "In r²SCAN, before the kick. Bonds are judged by distance, up to 1.25 times the covalent radii's sum, but none is counted between a compound's cations, and only one for an H on a non-metal. Bader's charges scatter by about 0.1 e between like atoms.", "kicked_mass_Da": 16.0, "depth_of_the_O_under_the_highest_atom_Å": 0.0, "bonds_to_the_rest_Å": {"O–Ti": [1.83, 1.83]}, "Bader_charges_e": {"the_kicked_O": -1.13, "mean_of_the_atoms_that_hold_it": {"Ti": 2.14}}}, "frozen_removal_energy": {"about": "The energy to take the kicked atoms far away with every atom frozen, theirs and the slab's, as single points on the r²SCAN structure. The slab and the free atoms are each neutral, and each the lowest that a few starting spins led to. The other methods start from r²SCAN's electronic states, and only rVV10 has long-range dispersion. Nothing relaxes, so it's more than a desorption energy.", "eV": {"r²SCAN": 9.27, "r²SCAN+rVV10": 9.32, "PBEsol": 9.69, "RPBE": 8.78}, "the_methods": "agree that it costs energy", "spread_eV": 0.91, "spread_%_of_r²SCAN's": 9.8, "moments_in_r²SCAN_μB": {"free O": 2, "the slab that is left": 0.0}}, "trials_in_r²SCAN": [{"kick_eV": 10.44, "outcome": "O comes clear, but would fall back", "after_fs": 83, "steps_calculated": 52, "highest_rise_Å": 3.72, "kinetic_energy_along_the_normal_eV": 0.27, "binding_that_remains_eV": 0.54, "spare_eV": -0.22, "gained_by_changes_of_spin_state_eV": 0.03, "drift_of_the_total_energy_%_of_the_kick": -0.5}, {"kick_eV": 11.01, "outcome": "O leaves", "after_fs": 67, "steps_calculated": 60, "highest_rise_Å": 3.88, "kinetic_energy_along_the_normal_eV": 0.96, "binding_that_remains_eV": 0.6, "spare_eV": 0.38, "gained_by_changes_of_spin_state_eV": 0.03, "drift_of_the_total_energy_%_of_the_kick": -0.1}, {"kick_eV": 13.27, "outcome": "O leaves", "after_fs": 44, "steps_calculated": 42, "highest_rise_Å": 3.74, "kinetic_energy_along_the_normal_eV": 3.68, "binding_that_remains_eV": 0.68, "spare_eV": 2.98, "gained_by_changes_of_spin_state_eV": 0.25, "drift_of_the_total_energy_%_of_the_kick": 0.2}], "the_slowest_flight_that_left": {"about": "In r²SCAN, after the kick of 11.01 eV. The rise, the kinetic energy and the pull are along the normal, for the centre of mass of the kicked atoms with any ligands that hung on them, less any that have broken away. Their moment is that within the PAW spheres, which hold only part of it.", "columns": ["fs", "rise_Å", "kinetic_energy_eV", "the_cell's_potential_energy_eV", "pull_back_eV_per_Å", "moment_μB"], "rows": [[4.76, 0.54, 9.79, 1.21, 4.38, 0.0], [10.06, 1.07, 6.93, 3.93, 5.78, 0.0], [15.39, 1.51, 4.56, 6.02, 4.93, 0.01], [23.5, 2.04, 2.77, 7.58, 2.27, 0.95], [33.53, 2.57, 1.91, 8.51, 1.45, 1.05], [43.43, 3.0, 1.39, 9.09, 0.9, 1.15], [57.23, 3.53, 1.06, 9.29, 0.35, 1.2]], "hardest_pull_eV_per_Å": 5.84, "at_a_rise_of_Å": 0.98, "as_O_comes_clear": {"angle_from_the_normal_deg": 12, "kinetic_energy_of_its_sideways_motion_eV": 0.05, "kinetic_energy_of_the_slab_eV": 0.78, "largest_move_of_an_atom_of_the_slab_Å": 0.29}}, "least_energy_of_a_particle_that_could_give_the_kick": {"about": "By the kinematics of one elastic head-on collision, from the r²SCAN threshold. They hold only for one direct hit from behind the atom, as by an electron that has crossed a thin foil, and aren't thresholds for a plasma's ions.", "an_ion_eV": {"He": 16.6, "Ne": 10.8, "Ar": 13.0, "Kr": 19.8, "Xe": 27.5}, "an_electron_keV": 72.5}, "tests_of_the_method": {"The frozen removal energy in r²SCAN on a shifted 4×4 mesh": {"eV": 9.27, "difference_eV": 0.0, "difference_%": 0.0}}, "structure": {"about": "In Å, with atoms counted from 0.", "cell": [[8.449, 0.0, 0.0], [0.0, 8.449, 0.0], [0.0, 0.0, 22.6]], "symbols": ["Ti", "Ti", "Ti", "Ti", "Ti", "Ti", "Ti", "Ti", "N", "N", "N", "N", "N", "N", "N", "N", "Ti", "Ti", "Ti", "Ti", "Ti", "Ti", "Ti", "Ti", "N", "N", "N", "N", "N", "N", "N", "N", "Ti", "Ti", "Ti", "Ti", "Ti", "Ti", "Ti", "Ti", "N", "N", "N", "N", "N", "N", "N", "Ti", "Ti", "Ti", "Ti", "Ti", "Ti", "Ti", "Ti", "N", "O", "N", "O", "O", "O", "N", "O", "O", "O", "O", "O", "O", "O", "O"], "positions": [[2.112, 4.224, 2.0], [4.224, 6.336, 2.0], [2.112, 0.0, 2.0], [4.224, 2.112, 2.0], [6.336, 4.224, 2.0], [0.0, 6.336, 2.0], [6.336, 0.0, 2.0], [0.0, 2.112, 2.0], [4.224, 4.224, 2.0], [6.336, 6.336, 2.0], [4.224, 0.0, 2.0], [6.336, 2.112, 2.0], [0.0, 4.224, 2.0], [2.112, 6.336, 2.0], [0.0, 0.0, 2.0], [2.112, 2.112, 2.0], [4.224, 4.224, 4.112], [6.336, 6.336, 4.112], [4.224, 0.0, 4.112], [6.336, 2.112, 4.112], [0.0, 4.224, 4.112], [2.112, 6.336, 4.112], [0.0, 0.0, 4.112], [2.112, 2.112, 4.112], [6.336, 4.224, 4.112], [0.0, 6.336, 4.112], [6.336, 0.0, 4.112], [0.0, 2.112, 4.112], [2.112, 4.224, 4.112], [4.224, 6.336, 4.112], [2.112, 0.0, 4.112], [4.224, 2.112, 4.112], [6.325, 4.227, 6.344], [0.002, 6.232, 6.228], [6.232, 0.002, 6.228], [0.046, 2.217, 6.233], [2.122, 4.183, 6.276], [4.227, 6.325, 6.344], [2.217, 0.046, 6.233], [4.183, 2.122, 6.276], [2.11, 6.336, 6.251], [0.012, 0.012, 6.237], [2.114, 2.114, 6.222], [4.218, 4.218, 6.202], [6.346, 6.346, 6.258], [4.228, 0.005, 6.192], [6.336, 2.11, 6.251], [-1.736, 4.207, 10.214], [2.25, 6.357, 8.332], [0.037, 0.037, 8.14], [1.742, 4.174, 10.08], [4.206, 6.713, 10.214], [6.268, 6.268, 8.354], [4.174, 1.742, 10.08], [6.357, 2.25, 8.332], [4.247, 6.458, 8.338], [2.862, 2.862, 10.693], [0.005, 4.228, 6.192], [4.346, 1.946, 8.274], [-0.174, 1.929, 8.287], [6.505, 8.399, 8.281], [-1.99, 4.247, 8.338], [-0.05, 6.505, 8.281], [1.929, 8.275, 8.287], [-2.543, 5.906, 10.483], [0.027, 4.123, 10.694], [2.498, 5.861, 10.397], [4.122, 0.027, 10.694], [1.946, 4.346, 8.274], [5.861, 2.498, 10.397]], "held_atoms": [0, 1, 2, 3, 4, 5, 6, 7, 8, 9, 10, 11, 12, 13, 14, 15, 16, 17, 18, 19, 20, 21, 22, 23, 24, 25, 26, 27, 28, 29, 30, 31], "kicked_atoms": [56], "direction_of_the_kick": [0, 0, 1], "moves_of_over_0.2_Å_by_the_end_of_the_trial_at_11.01_eV": {"Ti 50": [0.18, -0.08, 0.21], "Ti 53": [-0.08, 0.18, 0.21], "O 56": [0.26, 0.26, 3.88], "O 58": [-0.1, 0.13, 0.2], "O 65": [0.1, -0.19, -0.05], "O 66": [0.12, -0.06, 0.18], "O 67": [-0.19, 0.1, -0.05], "O 68": [0.13, -0.1, 0.2], "O 69": [-0.06, 0.12, 0.18]}}, "run_times": ["r²SCAN relaxation in VASP (70 atoms): 1,558 s on 32 vCPUs (Intel Xeon).", "single point in VASP (r²SCAN), 7 runs (69 to 70 atoms): 156 to 933 s each on 32 vCPUs (AMD EPYC, Intel Xeon).", "single points of a free atom or molecule in VASP, in several spin states (r²SCAN) (1 atoms): 37 s on 16 vCPUs (AMD EPYC).", "a leg of a r²SCAN trajectory in VASP, 9 runs (70 atoms): 2,242 to 5,720 s each on 32 vCPUs (AMD EPYC, Intel Xeon).", "single points in VASP (r²SCAN, r²SCAN+rVV10, PBEsol, RPBE), 2 runs (69 to 70 atoms): 378 to 621 s each on 32 vCPUs (AMD EPYC).", "single points of a free atom or molecule in VASP, in several spin states (r²SCAN, r²SCAN+rVV10, PBEsol, RPBE) (1 atoms): 45 s on 16 vCPUs (AMD EPYC).", "r²SCAN single point in VASP, with Bader's charges by critic2 (70 atoms): 237 s on 32 vCPUs (AMD EPYC)."]}